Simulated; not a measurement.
{"formula": "Cu3Mg(OH)6Cl2", "space_group": "P-3m1", "property": "band gap and magnetic moments under pressure", "method": {"name": "r²SCAN+rVV10, from cells of slightly less and more volume with the shape and atoms relaxed, at 0 K", "program": "dft", "known_error": "In our tests of r²SCAN on nine mostly stiff crystals without moments, the gap's dE/d ln V was on average 1.0 eV from the measured one and its dE/dP 7 meV per GPa, though a soft crystal's error per GPa can be many times that, and those tests say nothing of a magnet's slopes."}, "notes": ["Its molecules, chains or layers are only weakly bound to one another, so the modulus, and any slope per GPa, is rough.", "The remaining notes are on the crystal's structure and ground state.", "Without a U, the gap in r²SCAN+rVV10 of a compound with moments on an open d shell can be several times too narrow.", "r²SCAN+rVV10 can choose the wrong magnetic order, or give one to a crystal that really has none."], "caution": "Some of these results are doubtful; see the notes after them.", "structure": {"cell": {"a": 6.196, "c": 5.717}, "sites": [["Cu", "3e", 0.5, 0, 0], ["Mg", "1a", 0, 0, 0], ["O", "6i", 0.1753, 0.8247, 0.1586], ["H", "6i", 0.2, 0.8, 0.3226], ["Cl", "2d", "1/3", "2/3", 0.628]], "relaxed_in": "r²SCAN+rVV10", "starting_structure": "a measured one from the Crystallography Open Database"}, "values": {"gap_slope_with_pressure_meV_per_GPa": 6.0, "gap_slope_with_log_volume_eV": -0.3, "least_direct_gap_slope_with_log_volume_eV": 0.16, "log_moment_slope_with_log_volume": 0.01, "hydrostatic_bulk_modulus_GPa": 49.2}, "ground_state": {"method": "r²SCAN+rVV10", "program": "dft", "energy_above_hull_meV_per_atom": 0, "band_gap_eV": 1.3, "magnetic_order": "ferromagnetic", "kind_of_order_is_decided_in_this_method": false}, "notes_on_the_results": {"notes": ["With 2% less and more volume (steps of 0.02 in ln V), and the shape and atoms relaxed, in the same magnetic order, the pressure changes by +1.04 and −0.93 GPa, which is a bulk modulus of 49.2 GPa. Each 1% of volume changes a by 0.23% and c by 0.55%.", "The r²SCAN+rVV10 gap changes by +6 meV when squeezed and by −6 meV when stretched, so dE/d ln V is −0.30 eV and dE/dP is 6.0 meV per GPa.", "The least direct gap changes by −5 meV when squeezed and by +2 meV when stretched, so its dE/d ln V is 0.16 eV and its dE/dP is −3.2 meV per GPa. The two sides differ, so that slope is rough.", "The integral of the spin density's size, which is 0.18 μB per atom, changes by −0.01% when squeezed and by +0.01% when stretched, so d ln m/d ln V is 0.01. The net moment doesn't change.", "A slope of under 1 eV in the volume is within the method's error, so even its sign is unsure.", "The remaining notes are on the crystal's structure and ground state.", "The magnetic order is undecided, since the lowest states are too close to rank with confidence."]}, "run_times": {"this_property": ["r²SCAN+rVV10 relaxation in a fixed cell, 5 runs (18 atoms, 243 k-points, spin-polarised): from 11 s (1 step) to 26 s (5 steps) on 16 vCPUs (AMD EPYC), summing to 88 s.", "r²SCAN+rVV10 single point with band energies, 3 runs (18 atoms, 243 k-points, bands at 52 k-points, spin-polarised): 13 to 16 s each on 16 vCPUs (AMD EPYC), summing to 42 s.", "Together these used 35 vCPU-minutes."]}}